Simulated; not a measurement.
{"formula": "ZnIBr2", "space_group": "P1", "property": "relaxed structure and formation energy", "method": {"name": "r²SCAN+rVV10", "program": "dft"}, "notes": ["A learned potential took the relaxation's first steps, and DFT finished it. No distortion of lower symmetry was looked for, except any that an order of spins or orbitals brings, so the crystal may be unstable against one.", "The values with spin–orbit coupling rest on a further run, with no atom moved. All the others leave it out.", "The hull is built from a list of measured and predicted phases of these elements, in the same method. Most of those were relaxed by a learned potential and then loosely by DFT, which in a few left the potential's cell as it was.", "A label such as Zn1 counts that element's sites, in the structure's order.", "The formation energy is relative to hcp Zn, solid I₂ and solid Br₂.", "Our list of phases has no other structure of this formula, so none was compared.", "The gap of a halide in r²SCAN+rVV10 is typically 25 to 35% too narrow, by our tests.", "With spin–orbit coupling a gap in r²SCAN+rVV10 is usually too narrow, so it needn't be nearer the real one than the gap without."], "values": {"formation_energy_eV_per_atom": -0.724, "energy_above_hull_meV_per_atom": 34, "cohesive_energy_eV_per_atom": 2.25, "band_gap_eV": 2.15, "gap_is_direct": false, "least_direct_gap_eV": 2.16, "density_g_per_cm3": 4.44, "volume_Å3_per_atom": 32.92, "magnetic_order": "none", "formation_energy_with_spin_orbit_eV_per_atom": -0.721, "band_gap_with_spin_orbit_eV": 1.95, "least_direct_gap_with_spin_orbit_eV": 1.97, "dimensions_of_bonding": 3, "is_polar": true, "nearest_neighbours_Å": {"Zn–Br": 2.39, "Zn–I": 2.62, "I–I": 2.84}, "neighbours": {"Zn1": "4 Br at 2.39 to 2.43 Å [ZnBr₄ tetrahedron, angles 103 to 117°]", "Zn2": "3 Br at 2.41 Å and 1 I at 2.62 Å [ZnBr₃I tetrahedron, angles 103 to 119°]", "I1": "1 Zn at 2.62 Å and 1 I at 2.84 Å (Zn–I–I 98°)", "I2": "1 I at 2.84 Å and 1 Br at 2.86 Å (I–I–Br 179°)", "Br1, Br3 and Br4": "2 Zn at 2.41 to 2.43 Å (104 to 108° apart)", "Br2": "1 Zn at 2.39 Å and 1 I at 2.86 Å (Zn–Br–I 101°)"}, "shortest_distances_of_other_pairs_Å": {"Zn–Zn": 3.82}, "lowest_mixture_of_other_formulas": [{"formula": "ZnBr2", "space_group": "I4_1/acd", "share_of_atoms": 0.75, "formation_energy_eV_per_atom": -1.011, "structure_is_from": "the Materials Project"}, {"formula": "I2", "share_of_atoms": 0.25}], "energy_above_that_mixture_meV_per_atom": 34}, "structure": {"cell": {"a": 5.946, "b": 6.401, "c": 8.606, "alpha": 92.93, "beta": 69.58, "gamma": 62.53}, "sites": [["Zn", "1a", 0, 0, 0], ["Zn", "1a", 0.1963, 0.4317, 0.1709], ["I", "1a", 0.205, 0.6265, 0.4422], ["I", "1a", 0.3197, 0.2284, 0.5952], ["Br", "1a", 0.0454, 0.1455, 0.2479], ["Br", "1a", 0.4361, 0.8344, 0.7556], ["Br", "1a", 0.6357, 0.2888, 0.9289], ["Br", "1a", 0.8464, 0.7179, 0.0887]], "relaxed_in": "r²SCAN+rVV10", "before_relaxation": {"source": "a calculated one from the Alexandria database", "space_group": "P1", "cell": {"a": 6.107, "b": 6.79, "c": 9.225, "alpha": 89.37, "beta": 70.84, "gamma": 63.5}, "sites": [["Zn", "1a", 0, 0, 0], ["Zn", "1a", 0.2144, 0.4111, 0.1603], ["I", "1a", 0.2165, 0.5768, 0.4183], ["I", "1a", 0.2984, 0.2139, 0.5909], ["Br", "1a", 0.0719, 0.1249, 0.2221], ["Br", "1a", 0.387, 0.8577, 0.7642], ["Br", "1a", 0.6305, 0.2881, 0.9424], ["Br", "1a", 0.8776, 0.7058, 0.0818]]}}, "notes_on_the_results": {"notes": ["Through its 4 Br, Zn1 shares corners with 3 Zn (Zn–Br–Zn 104 to 108°). Through its 3 Br, Zn2 shares corners with 3 Zn (Zn–Br–Zn 104 to 108°). That count leaves out I.", "No moments survive from a start with parallel spins.", "The band gap is indirect, from the zone-boundary point k = (0, 0.5, −0.5) to the zone-boundary point k = (0, 0.5, 0). The least direct gap lies at the zone-boundary point k = (0, 0.5, −0.5). Here k is in the reciprocal axes of the conventional cell."], "on_the_method": {"known_error": "On compounds with a large volume per atom in our tests, it missed measured formation enthalpies by 0.06 eV per atom and volumes by 1.7% on average. Its competing phases and elements may have used any of our builds. Put on one zero, their energies agreed within 0.13 meV per atom in nine of ten, but about one magnetic run in fifty ended in another state."}}, "run_times": {"relaxation_and_ground_state": ["The learned potential PET-MAD, first guess at the structure, which DFT may not use (8 atoms): 10 s on 4 vCPUs (AMD EPYC).", "r²SCAN+rVV10 single point, 2 runs (8 atoms): 17 s (36 k-points) and 49 s (40 k-points, spin-polarised) on 4 vCPUs (Intel Xeon).", "r²SCAN+rVV10 single point (8 atoms, 168 k-points): 21 s on 16 vCPUs (Intel Xeon).", "r²SCAN+rVV10 relaxation, 2 runs (8 atoms): 9 s (40 k-points, 10 steps) and 10 s (48 k-points, 2 steps) on 16 vCPUs.", "r²SCAN+rVV10 single point with band energies, 2 runs (8 atoms, 48 k-points): 15 s (bands at 74 k-points) and 27 s (bands at 146 k-points) on 16 vCPUs (Intel Xeon).", "r²SCAN+rVV10 single point with band energies (8 atoms, 48 k-points, bands at 15 k-points): 26 s on 4 vCPUs (Intel Xeon).", "r²SCAN+rVV10+SOC single point with band energies, 2 runs (8 atoms, 36 k-points): 30 s (bands at 12 k-points) and 45 s (with a search for the band edges over many further k-points) on 16 vCPUs (Intel Xeon).", "Together these used 49 vCPU-minutes."]}}